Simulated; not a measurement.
{"formula": "Sc3Rh2Cu", "space_group": "P4/mmm", "property": "optical response and colour of a metal", "method": {"name": "r²SCAN", "program": "dft", "known_error": "In our tests on 21 metals, its reflectance near 633 nm missed the measured one by 4 percentage points in the median, but by 19 to 28 in copper, TiN and AuAl₂, and in an earlier test by 38 in VN."}, "notes": ["The spectrum is that of independent particles, without local fields or spin–orbit coupling. The free electrons' damping isn't calculated, but taken as 0.1 eV. The transitions between bands are smeared by 0.1 eV, and their lifetimes, which would smooth peaks and dips, are left out.", "A reflectance is a flat surface's at normal incidence, and the colour is that of its mirror reflection in daylight. They and ε are means over polarisations. The film is free-standing and has that mean ε, and the sunlight is AM1.5G. The sphere is far smaller than the wavelength, and a value for a range is a mean over photon energy. The dip is the lowest clear local minimum from 390 to 750 nm, and its place is only rough.", "The lowest plasmon is taken as the first energy at which ε₁ rises through zero with an ε₂ under 2, or under 5 if that zero is sharp. The strongest peak of energy loss can lie far higher. Over 8 eV ε₁ often grazes zero, so the plasmon can be many eV wide, and another zero could have counted. Its energy hasn't been tested against measurement."], "structure": {"cell": {"a": 3.189, "c": 9.857}, "sites": [["Sc", "1a", 0, 0, 0], ["Sc", "2g", 0, 0, 0.3309], ["Rh", "2h", 0.5, 0.5, 0.1665], ["Cu", "1d", 0.5, 0.5, 0.5]], "relaxed_in": "r²SCAN", "starting_structure": "a calculated one from the Alexandria database"}, "values": {"unscreened_plasma_energy_of_free_electrons_eV": 5.04, "least_unscreened_plasma_energy_over_polarisations_eV": 4.77, "polarisation_of_plasmon_and_onset": "along c", "lowest_plasmon_eV": 11.56, "interband_onset_eV": null, "reflectance_percent": {"450 nm": 31, "550 nm": 43, "633 nm": 56, "650 nm": 58}, "permittivity_at_633_nm": {"ε1": -5.7, "ε2": 9.4}, "dip_in_reflectance": {"wavelength_nm": 420, "reflectance_percent": 30}, "interband_ε2": {"0.5 eV": 73, "0.75 eV": 28, "1 eV": 28, "1.25 eV": 23, "1.5 eV": 18, "2 eV": 8.7, "3 eV": 7.0, "5 eV": 12}, "plasmonic_quality_−ε1/ε2_at_633_nm": 0.61, "colour_CIELAB": {"L*": 73, "a*": 6, "b*": 17, "C*": 18}, "sunlight_absorbed_by_an_opaque_piece_percent": 41, "daylight_through_a_10_nm_film_percent": 48, "width_of_hyperbolic_range_eV": 0.0, "absorption_of_a_small_sphere_in_water_um2_per_um3": {"400 to 700 nm": 24, "700 to 1350 nm": 6.0}, "mean_interband_ε2_from_800_to_2500_nm": 30}, "ground_state": {"method": "r²SCAN", "program": "dft", "energy_above_hull_meV_per_atom": 7, "magnetic_order": "none"}, "notes_on_the_results": {"notes": ["The free electrons' plasma energy is 5.04 eV (4.8 across c and 5.5 along c). The plasmon is given for light polarised along c, where the crystal conducts best. That polarisation's ε₁ first rises through zero at 2.59 eV, but with an ε₂ of 5.3 that is too damped to count as a plasmon. The lowest zero that is sharp, or has little loss, is the plasmon at 11.56 eV.", "Up to 8 eV, the mean ε₂ of the transitions between bands has a local peak of 19 at 4.4 eV. For light polarised along c, the ε₂ of the transitions between bands is already over 1 at 0.3 eV, the lowest energy that is looked at, so no onset is given. A clear window, in which it stays under 1 just above the plasmon, is looked for only where the plasmon lies under 5 eV.", "At 633 nm, by axis, ε is −3.9 + 8.6i across c and −9.1 + 11i along c. Depending on the polarisation, it reflects 52% across c and 65% along c, a contrast of 14 points by the unrounded values.", "Between 0.5 and 5 eV, a small sphere of it in water absorbs with its most prominent peak at 2.34 eV, where its cross-section for each volume is 30 μm² per μm³ and ε is −3.2 + 6.1i for the polarisation that absorbs most. By 5 eV that cross-section has risen further, to 45. The sphere's plasmon needs ε₁ near −3.5 and a small ε₂.", "From 2.26 eV to 2.59 eV, ε₁ is negative for one polarisation and positive for another, and that is the widest of several such stretches. But to count as hyperbolic it has to be larger in size than ε₂ in both, and no such range is 0.05 eV wide. Within that stretch it comes nearest at 2.47 eV, where ε is 2.0 + 7.6i across c and −1.5 + 5.7i along c."]}, "run_times": {"this_property": ["r²SCAN single point with independent-particle optics (6 atoms, 588 k-points, 147-point k-mesh for the optics, 101 bands, k·p interpolation between the k-points): 80 s on 4 vCPUs (Intel Xeon)."]}}